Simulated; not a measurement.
{"formula": "Ta2Pt9Zn", "space_group": "P4/mmm", "property": "electric field gradients and quadrupole couplings", "method": {"name": "r²SCAN", "program": "dft", "known_error": "In our tests on 74 crystals, 83 quadrupole couplings of various elements lay typically 10% from the measured ones, and within 25% four times in five, though small ones can be far off."}, "notes": ["The gradients are for atoms at rest. Vzz is the tensor's principal value of largest size. A coupling is the size of eQVzz/h, for the isotope's tabulated quadrupole moment Q (Stone, IAEA, INDC(NDS)-0833, 2021). A site's number counts its element's sites in the structure's order.", "Spin–orbit coupling is left out, which can move the gradients at and beside Ta and Pt. In our tests it moved some heavy elements' by next to nothing, and Bi's in Bi₂Se₃ by over half."], "caution": "Some of these results are doubtful; see the notes after them.", "structure": {"cell": {"a": 3.96, "c": 11.774}, "sites": [["Ta", "2g", 0, 0, 0.3245], ["Pt", "1c", 0.5, 0.5, 0], ["Pt", "2e", 0, 0.5, 0.5], ["Pt", "2h", 0.5, 0.5, 0.3347], ["Pt", "4i", 0, 0.5, 0.1692], ["Zn", "1a", 0, 0, 0]], "relaxed_in": "r²SCAN", "starting_structure": "a calculated one from the Alexandria database"}, "values": {"sites": {"Ta": {"Vzz_1e21_V_per_m2": null}, "Pt1": {"Vzz_1e21_V_per_m2": null}, "Pt2": {"Vzz_1e21_V_per_m2": null}, "Pt3": {"Vzz_1e21_V_per_m2": null}, "Pt4": {"Vzz_1e21_V_per_m2": null}, "Zn": {"Vzz_1e21_V_per_m2": 1.23, "asymmetry": 0.0, "Vzz_axis": "along c", "isotope": "67Zn", "quadrupole_coupling_size_MHz": 3.62, "highest_NQR_line_MHz": 1.09}}}, "ground_state": {"method": "r²SCAN", "program": "dft", "energy_above_hull_meV_per_atom": 16, "magnetic_order": "none"}, "notes_on_the_results": {"notes": ["In 10²¹ V/m², Vzz comes out as +0.05 (asymmetry 0.00) at Ta. That isn't given as a value, since it changes much with the k-points.", "In 10²¹ V/m², Vzz comes out as −9.83 (asymmetry 0.00) at Pt1, −7.91 (asymmetry 0.30) at Pt2, −7.46 (asymmetry 0.00) at Pt3 and −11.4 (asymmetry 0.19) at Pt4. That isn't given as a value, since this run lacks the harder PAW data that we use for that element."]}, "run_times": {"this_property": ["r²SCAN single point with electric field gradients (12 atoms, 1,014 k-points): 13 s on 16 vCPUs (AMD EPYC).", "r²SCAN single point with electric field gradients (12 atoms, 486 k-points): 19 s on 4 vCPUs (AMD EPYC).", "Together these used 4.7 vCPU-minutes."]}}